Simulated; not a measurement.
{"formula": "NaMoF4", "space_group": "P2_1/c", "property": "altermagnetism and spin splitting", "method": {"name": "r²SCAN+U (U = 2.7 eV on Mo)", "program": "dft", "known_error": "Its classing of a given order agreed with a second analysis for all 137 antiferromagnets in our tests, so it is as sure as the calculated order and structure."}, "notes": ["The remaining notes are on the crystal's structure and ground state.", "The gap in r²SCAN+U may be too narrow, but a U on Mo or W can also open a gap in a crystal that is really a metal.", "r²SCAN+U can choose the wrong magnetic order, or give one to a crystal that really has none."], "caution": "The crystal's structure or ground state is in some doubt; see the notes after the results.", "structure": {"cell": {"a": 7.949, "b": 5.56, "c": 7.712, "beta": 99.43}, "sites": [["Na", "4e", 0.1533, 0.2412, 0.3565], ["Mo", "4e", 0.3293, 0.7453, 0.1938], ["F", "4e", 0.1051, 0.5762, 0.192], ["F", "4e", 0.2106, 0.0504, 0.1043], ["F", "4e", 0.3264, 0.6041, 0.9419], ["F", "4e", 0.4354, 0.0796, 0.805]], "relaxed_in": "r²SCAN+U (U = 2.7 eV on Mo)", "starting_structure": "a guess, made by putting other elements into another crystal's structure, and relaxing or resizing it with learned potentials"}, "values": {"is_altermagnet": false, "largest_spin_moment_within_a_sphere_μB": 1.68, "best_other_order_less_best_altermagnet_meV_per_magnetic_atom": -0.9}, "ground_state": {"method": "r²SCAN+U", "program": "dft", "energy_above_hull_meV_per_atom": 0, "magnetic_order": "antiferromagnetic"}, "notes_on_the_results": {"notes": ["In the calculated order, spins are parallel out to 3.86 Å, and opposed in all of the Mo–Mo pairs at 3.88 Å and in all at 5.14 Å. The real crystal's pattern can be another.", "It isn't an altermagnet, since an inversion takes one spin's atoms to the other's, which makes the two spins' bands the same at every k-point. Of the orders that were searched, the best altermagnet lies 0.9 meV per Mo higher. That compares the best order of each sort on the structure and k-points of the search's rougher runs, and so leaves out what each gains by relaxing.", "The remaining notes are on the crystal's structure and ground state.", "The crystal's relaxation moved far from the starting structure."]}}